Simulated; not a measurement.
{"formula": "FeCo", "space_group": "Fd-3m", "property": "magnetic moments under pressure", "method": {"name": "r²SCAN, from cells of slightly less and more volume with the shape and atoms relaxed, at 0 K", "program": "dft", "known_error": "In our tests of r²SCAN on three strongly magnetic metals, the net moment's fall with pressure was within 12% of the measured one in two of them, but three times too small in YFe₂, and in 29 crystals whose d ln m/d ln V was 1 or more, another meta-GGA found no magnetic order in half, and typically differed by a factor of two in the rest."}, "notes": ["The remaining notes are on the crystal's structure and ground state.", "r²SCAN puts the magnetic metals Cr, Fe and Co too low in energy beside many of their compounds, so one that has been made can seem unstable, most of all where that element is among its competing phases.", "r²SCAN can give a metal moments that are too large, or that the real one lacks, and can choose the wrong order."], "values": {"log_moment_slope_with_log_volume": 0.39, "hydrostatic_bulk_modulus_GPa": 201}, "measured": ["Measured on FeCo (Pm-3m): bulk modulus 188 GPa (300 K)."], "structure": {"origin_choice": 2, "cell": {"a": 5.663}, "sites": [["Fe", "8a", 0.125, 0.125, 0.125], ["Co", "8b", 0.375, 0.375, 0.375]], "relaxed_in": "r²SCAN", "starting_structure": "an ordered model of a disordered alloy, made by putting other elements into a structure from the Materials Project or the Crystallography Open Database and relaxing it with the learned potential PET-OMat"}, "ground_state": {"method": "r²SCAN", "program": "dft", "energy_above_hull_meV_per_atom": 120, "magnetic_order": "ferromagnetic"}, "notes_on_the_results": {"notes": ["With 2% less and more volume (steps of 0.02 in ln V), and the shape and atoms relaxed, in the same magnetic order, the pressure changes by +4.17 and −3.85 GPa, which is a bulk modulus of 201 GPa.", "The integral of the spin density's size, which is 2.61 μB per atom, changes by −0.82% when squeezed and by +0.75% when stretched, so d ln m/d ln V is 0.39. The net moment changes by −0.029 and +0.024 μB per formula unit.", "The remaining notes are on the crystal's structure and ground state.", "The crystal lies 120 meV per atom above another structure of this formula, a measured one (COD 9004229) in space group Pm-3m."]}, "run_times": {"this_property": ["r²SCAN relaxation in a fixed cell, 3 runs (4 atoms, 17×17×17 k-mesh, spin-polarised, 1 step): 7 to 8 s each on 16 vCPUs (AMD EPYC), summing to 22 s."]}}